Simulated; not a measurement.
{"molecule": "MoF5(hmds)", "what": "The cross section and rate for the ionisation of (bis(trimethylsilyl)amido)pentafluoromolybdenum by electrons, with its polarisability, in the gas", "formula": "C6H18F5MoNSi2", "ligands": {"hmds": "bis(trimethylsilyl)amido"}, "about": "Each species is calculated as one molecule in vacuum, in its lowest form found. Molecules are chosen to fill series, and some have never been made.", "series": ["The ions of MoF5X, in the gas"], "method": {"structure": "The lowest form found of the neutral, a singlet, from starts that the learned potential OrbMol-v2 proposed. It was relaxed in ωB97X-D3(BJ), in PySCF.", "cross_section": "The binary-encounter-Bethe (BEB) model of Kim and Rudd (Phys. Rev. A 50, 3954), a formula with no fitted constant, on the binding and kinetic energies of Hartree–Fock orbitals from PySCF 2.15.1. Those are in def2-TZVP. The level with the largest share (92%) of the orbital that ωB97X-D3(BJ)'s ion lacks is moved to ωB97M-V's vertical ionisation energy, as is any that lies above that, and the others keep Hartree–Fock's energies, which are often too deep. The rates depend strongly on those levels, so they're rougher than the peak. It's the total over all the ions that a collision gives, but leaves out excitation followed by autoionisation. Orbitals of like energies are listed together. Atoms beyond Ne have that basis uncontracted, and SBKJC core potentials, after Huo and Kim (Chem. Phys. Lett. 319, 576). Ionisation from those cores is left out.", "on_G₀W₀'s_levels": "The same sum, on ωB97X-D3(BJ)'s orbitals in that basis, with their binding energies from PySCF's G₀W₀ (density-fitted, by analytic continuation), and with no level moved. Each estimates a band of the photoelectron spectrum, without spin–orbit coupling, though beyond about 20 eV a real band often breaks up into satellites. Levels that DFT puts deeper than 40 eV only keep DFT's energies, and are marked so. A level's make-up is Löwdin's, in the free atoms' orbitals.", "dipole_and_polarisability": "ωB97M-V without its VV10 term, in PySCF, with all electrons in x2c-TZVPPall and diffuse functions. The polarisability is the electronic part alone, from the dipole in small static fields."}, "checks_against_measurements": ["On 1 measured peak cross section of a transition metal's compound, BEB on Hartree–Fock's levels is off by 0.30 Å² (2.0%), but that is too few to judge. BEB on G₀W₀'s levels is off by 9.7%.", "The rates, and the cross sections away from the peak, aren't checked.", "On 23 measured first photoelectron bands of transition metals' compounds (mostly closed shells), G₀W₀ is off by a mean of 0.25 eV (2.6%) and at most 0.7 eV, which passes the limit of 5% that was set beforehand. Their deeper levels aren't checked.", "On 16 measured polarisabilities (of hydrides, halides, three metallocenes and OsO4), ωB97M-V is off by a mean of 0.31 Å³ (3.6%), which passes the limit of 6% that was set beforehand, as do its trends. It had no case like this one, so this counts as unchecked."], "vertical_ionisation_energy_eV": {"ωB97M-V": 10.24, "PBE0-D3(BJ)": 9.85, "r²SCAN-D4": 9.52, "B2GP-PLYP-D3(BJ)": 10.32}, "Hartree–Fock_orbitals_[binding_eV,kinetic_eV,electrons]": [[11.8, 40.7, 2, "moved to the ionisation energy"], [12.3, 30.5, 4], [12.6, 29.1, 2], [13.8, 37.2, 2], [14.2, 34.4, 2], [14.6, 45.2, 2], [14.9, 28.8, 8], [15.2, 28.2, 4], [15.6, 28.0, 2], [15.8, 33.8, 4], [16.3, 28.5, 2], [16.3, 57.5, 4], [16.4, 70.7, 2], [16.8, 38.6, 2], [16.9, 86.3, 2], [17.2, 37.7, 2], [17.4, 86.3, 4], [18.0, 77.6, 6], [18.4, 74.5, 2], [18.6, 56.0, 2], [19.1, 65.0, 2], [19.7, 67.4, 2], [20.1, 68.8, 2], [20.2, 49.2, 2], [20.6, 70.6, 2], [21.2, 77.5, 2], [25.7, 33.1, 8], [27.0, 29.7, 4], [31.4, 49.5, 2], [42.0, 107.8, 6], [43.3, 104.0, 4], [58.2, 51.5, 6], [89.9, 33.7, 2], [305.3, 435.9, 12], [424.9, 601.9, 2], [715.5, 1013.4, 10]], "BEB_cross_section_Å²": {"12 eV": 0.192, "15 eV": 1.3, "20 eV": 6.67, "30 eV": 16.8, "50 eV": 26.6, "70 eV": 29.6, "100 eV": 30.0, "200 eV": 25.3, "500 eV": 15.5, "1000 eV": 9.61}, "its_peak": {"eV": 88, "Å²": 30.2}, "BEB_rate_coefficient_for_Maxwellian_electrons_m³_per_s": {"kT = 2 eV": {"value": 2.4e-16, "with_the_methods'_highest_and_lowest_ionisation_energies": [2.3e-16, 2.9e-16]}, "kT = 3 eV": {"value": 2.7e-15, "with_the_methods'_highest_and_lowest_ionisation_energies": [2.7e-15, 3e-15]}, "kT = 5 eV": {"value": 2.4e-14, "with_the_methods'_highest_and_lowest_ionisation_energies": [2.4e-14, 2.5e-14]}, "kT = 10 eV": {"value": 1.6e-13, "with_the_methods'_highest_and_lowest_ionisation_energies": [1.6e-13, 1.6e-13]}}, "on_G₀W₀'s_levels": {"G₀W₀_levels_[binding_eV,kinetic_eV,electrons,make-up]": [[10.6, 45.5, 2, "38% C 2p, 30% N 2p"], [11.3, 33.2, 4, "62% C 2p"], [11.6, 29.9, 2, "68% C 2p"], [12.4, 39.3, 2, "34% C 2p, 28% N 2p"], [12.7, 39.6, 2, "36% C 2p, 31% N 2p"], [12.8, 54.8, 2, "31% F 2p, 28% N 2p"], [13.2, 77.3, 2, "77% F 2p"], [13.4, 69.3, 2, "65% F 2p, 21% C 2p"], [13.6, 54.8, 2, "43% F 2p, 33% C 2p"], [13.8, 41.1, 2, "46% C 2p, 30% H 1s"], [13.8, 45.9, 2, "43% C 2p, 27% F 2p"], [14.1, 35.0, 6, "52% C 2p, 32% H 1s"], [14.1, 66.9, 2, "62% F 2p, 22% C 2p"], [14.3, 47.8, 2, "39% C 2p, 34% F 2p"], [14.4, 62.8, 2, "59% F 2p, 23% C 2p"], [14.5, 75.6, 2, "77% F 2p"], [14.7, 35.4, 2, "49% C 2p, 26% H 1s"], [14.8, 53.6, 2, "43% F 2p, 32% C 2p"], [14.8, 60.3, 4, "55% F 2p, 26% C 2p"], [15.1, 40.3, 4, "42% C 2p, 26% F 2p"], [15.1, 73.4, 2, "79% F 2p"], [15.4, 60.3, 4, "62% F 2p, 20% C 2p"], [15.7, 31.6, 2, "49% C 2p, 21% H 1s"], [16.0, 51.6, 2, "46% F 2p, 22% C 2p"], [16.3, 61.2, 4, "57% F 2p"], [16.9, 65.3, 2, "68% F 2p, 28% Mo 4d"], [17.3, 63.9, 2, "45% F 2p, 22% Mo 4d"], [17.5, 36.7, 2, "31% N 2p"], [17.7, 78.4, 2, "71% F 2p, 21% Mo 4d"], [22.5, 34.0, 8, "51% C 2s, 36% H 1s"], [23.4, 32.8, 2, "46% C 2s, 32% H 1s"], [23.5, 28.4, 2, "47% C 2s, 30% H 1s"], [25.8, 47.9, 2, "59% N 2s"], [35.1, 109.4, 6, "94% F 2s"], [36.1, 104.9, 4, "85% F 2s"], [50.9, 50.8, 6, "95% Mo 4p", "DFT's"], [78.1, 33.6, 2, "96% Mo 4s", "DFT's"], [279.4, 435.5, 12, "99% C 1s", "DFT's"], [393.1, 601.4, 2, "100% N 1s", "DFT's"], [673.7, 1012.8, 10, "100% F 1s", "DFT's"]], "BEB_cross_section_Å²": {"12 eV": 0.295, "15 eV": 2.51, "20 eV": 10.1, "30 eV": 21.9, "50 eV": 32.5, "70 eV": 35.6, "100 eV": 35.7, "200 eV": 29.6, "500 eV": 18.1, "1000 eV": 11.1}, "its_peak": {"eV": 84, "Å²": 36.0}, "BEB_rate_coefficient_for_Maxwellian_electrons_m³_per_s": {"kT = 2 eV": 3.8e-16, "kT = 3 eV": 4.2e-15, "kT = 5 eV": 3.4e-14, "kT = 10 eV": 2.1e-13}, "agreement": "Its first level, at 10.60 eV, is 4% above ωB97M-V's vertical ionisation energy. Its peak is 19% above that on Hartree–Fock's levels, and its rate at kT = 3 eV is 56% above theirs."}, "in_ωB97M-V": {"dipole_moment_D": 6.86, "mean_polarisability_Å³": 26.5}, "atoms_in_ωB97X-D3(BJ)_Å": "Mo 0.000 0.000 0.000; F -0.551 -1.680 0.635; F -1.734 0.260 -0.585; F 0.393 -0.894 -1.566; F 1.690 -0.375 0.648; F -0.466 0.642 1.665; C 1.836 2.325 2.035; Si 1.780 2.657 0.207; C 1.340 4.468 0.068; C 3.411 2.224 -0.577; N 0.539 1.650 -0.664; Si -0.127 2.318 -2.221; C 1.247 3.135 -3.189; C -1.493 3.477 -1.721; C -0.794 1.010 -3.361; H 0.884 2.567 2.528; H 2.607 3.002 2.440; H 2.114 1.296 2.296; H 0.417 4.675 0.632; H 1.228 4.869 -0.945; H 2.152 5.027 0.562; H 3.471 2.504 -1.636; H 4.219 2.744 -0.037; H 3.589 1.141 -0.489; H 1.792 3.941 -2.684; H 1.973 2.375 -3.519; H 0.787 3.558 -4.097; H -1.995 3.854 -2.628; H -1.145 4.340 -1.139; H -2.241 2.930 -1.125; H -1.166 1.551 -4.249; H -1.626 0.432 -2.941; H -0.014 0.313 -3.694", "run_times": ["ωB97X-D3(BJ) relaxations of a neutral species, with its vibrations, and its single points in four functionals and with spin–orbit coupling, and its ions at that structure, its Hartree–Fock orbitals and its dipole in small fields, in PySCF (33 atoms): 3,991 s on 32 vCPUs (Intel Xeon).", "ωB97X-D3(BJ) single points of a neutral and its cation, with the neutral's Hartree–Fock orbitals and G0W0 levels, in PySCF (33 atoms): 1,256 s on 32 vCPUs (AMD EPYC)."]}